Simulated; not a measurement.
{"formula": "Ca4Al2Si2O11", "space_group": "C2", "property": "Pockels effect", "method": {"name": "r²SCAN perturbation theory for χ⁽²⁾, the Raman tensors, the Born charges and the vibrations at Γ, in a clamped cell at 0 K and at low optical frequency", "program": "The DFT code, with our own scripts for combining those by Veithen, Gonze and Ghosez's formula", "known_error": "In our tests on ten bulk crystals with gaps over 1.5 eV in r²SCAN, a main entry was typically 16% from the measured one and 0.6 to 1.3 times it, but three or four times off against films of AlN and GaN, and other entries were rougher."}, "notes": ["r is in Voigt's notation, with x along a, y along b and z normal to both. Symmetry gives the entries that aren't listed, and all change sign in the inverted crystal.", "Each largest value is over all polarisations of the light and directions of the field. The field's sense, which isn't given, is the one that makes r positive, and its parts' signs follow that.", "A field E changes the refractive index n by −n³rE/2.", "The electrons' and the ions' parts are given for the six largest entries only.", "The remaining notes are on the crystal's structure and ground state.", "The gap in r²SCAN is typically 20 to 30% too narrow, by our tests."], "structure": {"cell": {"a": 9.146, "b": 5.206, "c": 9.125, "beta": 109.52}, "sites": [["Ca", "2a", 0, 0, 0], ["Ca", "2b", 0, 0.5685, 0.5], ["Ca", "4c", 0.2382, 0.5061, 0.2215], ["Al", "4c", 0.1277, 0.507, 0.8793], ["Si", "4c", 0.1095, 0.0157, 0.3389], ["O", "2a", 0, 0.5334, 0], ["O", "4c", 0.0163, 0.7931, 0.7535], ["O", "4c", 0.0203, 0.2893, 0.2812], ["O", "4c", 0.1662, 0.9541, 0.5193], ["O", "4c", 0.2249, 0.2251, 0.9906], ["O", "4c", 0.2483, 0.9957, 0.2622]], "relaxed_in": "r²SCAN", "starting_structure": "a calculated one from the Materials Cloud three-dimensional crystals database, as copied in the data set Massive Atomic Diversity"}, "values": {"largest_r_pm_per_V": 1.31, "largest_n3r_pm_per_V": 7.76, "largest_n3r_over_the_permittivity_along_the_field_pm_per_V": 0.5, "of_the_largest_r": {"light_polarised": "at θ = 9° from z and φ = 180° from x", "field": "along b", "electrons_part_pm_per_V": 0.23, "ions_part_pm_per_V": 1.08, "clamped_permittivity_along_the_field": 16.2, "vibrations_that_give_most": [{"frequency_cm-1": 168, "part_pm_per_V": 0.85, "kinetic_energy": "78% on O and 17% on Ca"}, {"frequency_cm-1": 186, "part_pm_per_V": 0.46, "kinetic_energy": "67% on Ca and 29% on O"}, {"frequency_cm-1": 155, "part_pm_per_V": -0.3, "kinetic_energy": "56% on Ca and 40% on O"}]}, "of_the_largest_n3r_over_the_permittivity": {"light_polarised": "at θ = 27° from z and φ = 102° from x", "field": "at θ = 39° from z and φ = 91° from x", "refractive_index": 1.802, "r_pm_per_V": 1.15, "electrons_part_pm_per_V": 0.25, "ions_part_pm_per_V": 0.89, "clamped_permittivity_along_the_field": 13.4, "vibrations_that_give_most": [{"frequency_cm-1": 168, "part_pm_per_V": 0.45, "kinetic_energy": "78% on O and 17% on Ca"}, {"frequency_cm-1": 186, "part_pm_per_V": 0.28, "kinetic_energy": "67% on Ca and 29% on O"}]}, "r_pm_per_V": {"r32": 1.27, "r43": 0.84, "r12": -0.41, "r61": -0.29, "r52": -0.28, "r22": -0.2, "r63": 0.09, "r41": 0.04}, "electrons_parts_pm_per_V": {"r32": 0.23, "r43": 0.23, "r12": -0.1, "r61": -0.1, "r52": -0.03, "r22": -0.08}, "ions_parts_pm_per_V": {"r32": 1.04, "r43": 0.61, "r12": -0.31, "r61": -0.19, "r52": -0.25, "r22": -0.12}, "refractive_indices_for_light_polarised": {"along b": 1.784, "at θ = 80° from z and φ = 0° from x": 1.785, "at θ = 10° from z and φ = 180° from x": 1.807}}, "ground_state": {"method": "r²SCAN", "program": "dft", "energy_above_hull_meV_per_atom": 34, "magnetic_order": "none"}, "notes_on_the_results": {"notes": ["The electrons' response keeps r²SCAN's own gap, which is about 5.6 eV on its k-mesh, though a mesh can miss the band edges. The cell is clamped, as above its acoustic resonances, so the part that a piezoelectric strain adds is left out.", "The product n³r is largest for about the same light and field as r."]}, "run_times": {"this_property": ["r²SCAN DFPT Raman tensors and χ⁽²⁾ with their ground state (19 atoms, 18 k-points, 48-point k-mesh for the density and further k-points of its own for the field's response): 83 s on 16 vCPUs (AMD EPYC).", "r²SCAN DFPT Γ-point phonons, permittivity and Born charges with their ground state (19 atoms, 64 k-points, further k-points of its own for the field's response): 36 s on 16 vCPUs (AMD EPYC).", "Together these used 32 vCPU-minutes."]}}